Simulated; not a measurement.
{"formula": "Rb3Ag2RhCl9", "space_group": "P-3m1", "property": "electric field gradients and quadrupole couplings", "method": {"name": "r²SCAN+rVV10", "program": "dft", "known_error": "In our tests on 74 crystals, none a known magnet or with a U, 83 quadrupole couplings lay typically 10% from the measured ones, but small ones can be far off, and in four salts with nearly degenerate d orbitals Fe's Mössbauer splittings were mostly 1.6 to 3 times too large."}, "notes": ["The gradients are for atoms at rest. Vzz is the tensor's principal value of largest size. A coupling is the size of eQVzz/h, for the isotope's tabulated quadrupole moment Q (Stone, IAEA, INDC(NDS)-0833, 2021). A site's number counts its element's sites in the structure's order.", "The gradients are those of the magnetic state, whose order, uneven filling of the orbitals or slight distortion can give a site a gradient or an asymmetry that the structure's symmetry forbids. Where it makes a site's atoms differ, the largest is given. An NQR line leaves out the hyperfine field of that order, which would split it.", "The remaining notes are on the crystal's structure and ground state.", "Without a U, r²SCAN+rVV10 can turn an insulating oxide or halide with moments into a metal.", "r²SCAN+rVV10 can give a metal moments that are too large, or that the real one lacks, and can choose the wrong order."], "caution": "Some of these results are doubtful; see the notes after them.", "values": {"sites": {"Rb1": {"Vzz_1e21_V_per_m2": 0.22, "asymmetry": 0.0, "isotope": "87Rb", "quadrupole_coupling_size_MHz": 0.695, "highest_NQR_line_MHz": 0.347}, "Rb2": {"Vzz_1e21_V_per_m2": -0.1, "asymmetry": 0.0, "isotope": "87Rb", "quadrupole_coupling_size_MHz": 0.334, "highest_NQR_line_MHz": 0.167}, "Ag": {"Vzz_1e21_V_per_m2": 0.38, "asymmetry": 0.0}, "Rh": {"Vzz_1e21_V_per_m2": -0.49, "asymmetry": 0.0}, "Cl1": {"Vzz_1e21_V_per_m2": 18.6, "asymmetry": 0.0, "Vzz_axis": "towards a neighbouring Ag", "isotope": "35Cl", "quadrupole_coupling_size_MHz": 36.8, "highest_NQR_line_MHz": 18.4}, "Cl2": {"Vzz_1e21_V_per_m2": 21.9, "asymmetry": 0.01, "Vzz_axis": "along its bonds to Ag and Rh", "isotope": "35Cl", "quadrupole_coupling_size_MHz": 43.3, "highest_NQR_line_MHz": 21.7}}}, "structure": {"cell": {"a": 7.085, "c": 8.687}, "sites": [["Rb", "1a", 0, 0, 0], ["Rb", "2d", "1/3", "2/3", 0.3297], ["Ag", "2d", "1/3", "2/3", 0.8298], ["Rh", "1b", 0, 0, 0.5], ["Cl", "3e", 0.5, 0, 0], ["Cl", "6i", 0.1576, 0.8424, 0.6565]], "relaxed_in": "r²SCAN+rVV10", "starting_structure": "a calculated one from the Alexandria database"}, "ground_state": {"method": "r²SCAN+rVV10", "program": "dft", "energy_above_hull_meV_per_atom": 19, "magnetic_order": "antiferromagnetic"}, "notes_on_the_results": {"notes": ["By Löwdin's projections, Cl1's p orbital along the axis of Vzz holds 1.67 electrons, and the two across it 1.96 each on average; Cl2's p orbital along the axis of Vzz holds 1.61 electrons, and the two across it 1.96 each on average. These counts move charge from anions to cations, so they compare only between sites with like neighbours, and to about 0.03 electron. In our tests such counts followed large changes of a gradient, but not always those of about 10%.", "At Rb1, Rb2, Ag and Rh, a coarser mesh of k-points may change the gradient by up to a quarter, or by 0.04 × 10²¹ V/m² where it is small.", "The remaining notes are on the crystal's structure and ground state.", "The ground state's Fermi level lies about 0.2 eV below a gap of about 1.1 eV, with 2 holes between them for every 30 atoms."]}, "run_times": {"this_property": ["r²SCAN+rVV10 single point with electric field gradients, 2 runs (30 atoms, spin-polarised): 24 s (72 k-points) and 89 s (144 k-points) on 16 vCPUs.", "r²SCAN+rVV10 single point (30 atoms, 144 k-points, spin-polarised): 1.7 min on 16 vCPUs (Intel Xeon).", "Together these used 57 vCPU-minutes."]}}